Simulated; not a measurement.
{"formula": "Hf2Cu", "space_group": "I4/mmm", "property": "plasma frequency and Fermi velocity", "method": {"name": "r²SCAN", "program": "The DFT code and BoltzTraP2 26.3.1", "known_error": "In our tests on 28 metals, its plasma frequencies missed the measured ones by 13% in the median and were mostly too high, most of all in the magnets Fe and FeSn, at 1.7 and 2.6 times the measured."}, "notes": ["BoltzTraP2 interpolated the bands from 335 irreducible k-points. The sums over the Fermi surface are at 300 K, without spin–orbit coupling. The plasma frequency is Drude's, unscreened. All electrons are taken to have one mean free path λ, which isn't calculated. Correlations that make electrons heavier are left out."], "values": {"plasma_frequency_eV": 3.53, "rms_fermi_velocity_1e5_m_per_s": 4.27, "resistivity_times_mean_free_path_1e-16_ohm_m2": 18.5, "lowest_plasma_frequency_eV": 2.98, "highest_plasma_frequency_eV": 3.77, "resistivity_times_mean_free_path_along_best_axis_1e-16_ohm_m2": 16.0, "resistivity_times_mean_free_path_along_worst_axis_1e-16_ohm_m2": 27.2}, "structure": {"cell": {"a": 3.159, "c": 11.143}, "sites": [["Hf", "4e", 0, 0, 0.344], ["Cu", "2a", 0, 0, 0]], "relaxed_in": "r²SCAN", "starting_structure": "a measured one from the Crystallography Open Database"}, "ground_state": {"method": "r²SCAN", "program": "dft", "energy_above_hull_meV_per_atom": 0, "magnetic_order": "none"}, "notes_on_the_results": {"notes": ["The plasma frequency is 3.77 eV in the ab plane and 2.98 along c, with a root mean square of 3.53.", "The resistivity times λ is 16.0 × 10⁻¹⁶ Ω m² in the ab plane and 27.2 along c, with a harmonic mean of 18.5."]}, "run_times": {"this_property": ["r²SCAN single point with band energies, 3 runs (3 atoms, 800 k-points): from 6 s (bands at 161 k-points) to 10 s (bands at 320 k-points) on 4 vCPUs, summing to 26 s.", "BoltzTraP2, band interpolation and Boltzmann transport, 2 runs (3 atoms, 3 bands): 5 s (161 irreducible k-points) and 5 s (335 irreducible k-points) on 4 vCPUs (AMD EPYC).", "Together these used 2.4 vCPU-minutes."]}}